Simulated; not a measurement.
{"formula": "MoMnPt6", "space_group": "P4/mmm", "property": "magnetocrystalline anisotropy and orbital moments", "method": {"name": "r²SCAN with spin–orbit coupling, in the projected form, by second variation, summed by tetrahedra", "program": "dft", "known_error": "On 20 ferromagnetic metals in our tests, given their measured structures and orders, it had the measured easy direction for 16 and the anisotropy constant within a factor of two for 10, but another order can reverse its sign. r²SCAN has no unique form for spins that can tilt. On 60 random magnets with small cells, in the DFT code but with smearing, older PAW data and coarser k-meshes, the spin–orbit part in its multicollinear form, which we trust less, differed from the projected form's by a median of 21%, and had the other sign for 6. In the projected form, second variation came within 10% of self-consistent runs for 56 of the 58 of those that had both."}, "notes": ["The anisotropy field is 2K/M, the magnetic hardness is √(K/μ₀M²), and the bound on the energy product is for a coercivity as large as that field.", "With so heavy an element, second variation can be a third off a self-consistent result.", "The anisotropy is for 0 K, and includes the dipolar energy. We haven't tested the orbital moments against measurements.", "An element's sites are numbered as they come in the structure.", "The remaining notes are on the crystal's structure and ground state.", "r²SCAN can give a metal moments that are too large, or that the real one lacks, and can choose the wrong order."], "values": {"anisotropy_constant_MJ_per_m3": 0.65, "anisotropy_energy_meV_per_magnetic_atom": 0.5, "easy_axis": "c", "direction_is_clear_of_the_k_point_error": true, "anisotropy_field_T": 2.9, "magnetic_hardness_parameter": 1.62, "bound_on_the_energy_product_kJ_per_m3": 62, "spin_magnetisation_T": 0.56, "orbital_moments_μB": {"spins along c": {"Mo": 0.066, "Mn": 0.029, "Pt1": -0.02, "Pt2": 0.017, "Pt3": 0.003}, "spins along a": {"Mo": 0.054, "Mn": 0.029, "Pt1": -0.017, "Pt2": 0.023, "Pt3": 0.006}}}, "structure": {"cell": {"a": 3.932, "c": 7.842}, "sites": [["Mo", "1a", 0, 0, 0], ["Mn", "1b", 0, 0, 0.5], ["Pt", "1c", 0.5, 0.5, 0], ["Pt", "1d", 0.5, 0.5, 0.5], ["Pt", "4i", 0, 0.5, 0.2456]], "relaxed_in": "r²SCAN", "starting_structure": "a calculated one, made by putting other elements into a structure from the Materials Project or the Crystallography Open Database and relaxing it with the learned potential PET-OMat"}, "ground_state": {"method": "r²SCAN", "program": "dft", "energy_above_hull_meV_per_atom": 14, "magnetic_order": "ferromagnetic"}, "notes_on_the_results": {"notes": ["Spin–orbit coupling is added to the collinear state by second variation. In r²SCAN the spin moments within atomic spheres are Mo 0.75, Mn 4.23, Pt1 0.07, Pt2 0.19, Pt3 0.12 μB. The magnetic atoms are taken to be those of Mn.", "The easy axis is c. Spins at right angles to it, along a, cost 0.50 meV per magnetic atom more, so K = 0.65 MJ/m³, to within about 0.24 from the k-points and how they are summed.", "In meV per magnetic atom, the energy along a less that along c is made of +0.91 from spin–orbit coupling in second variation with smearing, −0.37 from removing the smearing and −0.04 from the dipolar fields between the atoms (without a sample's shape). Half the change in each element's spin–orbit energy is Mo +0.18, Mn +0.09, Pt +0.24. That splits what two elements cause together equally between them, and would add up to the first part if second order were exact. Here the shares add up to +0.51, which is far from it, so they are at best a rough guide to which element causes the anisotropy.", "Orbital moments are means over a site's atoms, projected on orthogonalised (Löwdin) atomic orbitals, in second variation, and positive where parallel to the atom's spin.", "The dipolar part is summed over the spin density of the run without spin–orbit coupling. It leaves out each atom's field on itself, taking an atom to be all the points that lie nearest to it.", "In its projected form, r²SCAN sees the spin density only along the direction that is being tested, so a tilt of the spins away from that direction has no exchange field.", "The finest k-mesh has 11,664 points. The directions' energies are summed on it by tetrahedra, which have no smearing but converge more slowly with the k-mesh. The density, the spin and orbital moments and the elements' shares have a Gaussian smearing of 0.1 eV. The PAW data and the cutoff, of 627 eV, are the defaults of the DFT code."]}, "run_times": {"this_property": ["r²SCAN single point (8 atoms, 432 k-points, spin-polarised): 33 s on 4 vCPUs (Intel Xeon).", "NumPy and SciPy, dipolar sum over the spin density: 4 s on 4 vCPUs (Intel Xeon).", "r²SCAN single point with force-theorem magnetic anisotropy, continued from the converged state, 2 runs (8 atoms, 432 k-points, spin-polarised): 3.8 min (3,456-point k-mesh for the non-self-consistent bands) and 8.6 min (11,664-point k-mesh for the non-self-consistent bands) on 4 vCPUs (Intel Xeon).", "Together these used 52 vCPU-minutes."]}}